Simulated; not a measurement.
{"formula": "Ta3N5", "space_group": "Cmcm", "property": "point defect", "of": {"defect": "As on Ta's site", "site": ["Ta", "8f", 0, 0.1334, 0.56]}, "method": {"name": "r²SCAN supercell at one k-point, searched from several starting structures in PBEsol, corrected for its size, and set against HSE06's band edges, with the energies of the states that are stable or nearly so from a larger supercell of 160 atoms", "program": "VASP 6.6.1, with our DFT code for the band edges and the permittivity, and pydefect 0.10.1 for the correction", "known_error": "This sort of defect wasn't checked systematically, but donors' levels deeper than 0.1 eV were 0.4 eV from measured ones on average, and anion vacancies' 0.6 eV; formation energies were 0.5 eV off for Schottky and Frenkel pairs, nearly all in halides, and a like calculation of neutral oxygen vacancies was 0.8 eV off; those tests had no larger supercell."}, "notes": ["An electron that might trap itself beside it wasn't sought. This As has no valence electron left to give once the defect's charge is 0, so at +4 the further holes are on the host's atoms. Only the nearest neighbours are listed, so longer bonds may be left out. An element's sites are numbered in the order in which the structure lists them.", "The remaining notes are on the crystal's structure and ground state.", "The gap in r²SCAN is typically 20 to 30% too narrow, by our tests."], "caution": "Some of these results are doubtful; see the notes after them.", "structure": {"cell": {"a": 3.873, "b": 10.26, "c": 10.296}, "sites": [["Ta", "4c", 0, 0.1968, 0.25], ["Ta", "8f", 0, 0.1334, 0.56], ["N", "4c", 0, 0.7631, 0.25], ["N", "8f", 0, 0.047, 0.1188], ["N", "8f", 0, 0.3079, 0.0741]], "relaxed_in": "r²SCAN", "starting_structure": "a measured one from the Crystallography Open Database"}, "values": {"host_band_gap_eV": 2.24, "stable_charges": [4, 0, -2], "further_charges_may_be_stable": true, "transition_levels": [{"charges": "+4/0", "above_valence_band_eV": 0.69, "below_conduction_band_eV": 1.55}, {"charges": "0/-2", "above_valence_band_eV": 1.8, "below_conduction_band_eV": 0.43}], "formation_energy_with_fermi_level_at_valence_band_top_eV": {"+4": 1.38, "+3": 2.14, "+2": 3.53, "0": 4.13, "-1": 6.04, "-2": 7.74}, "formation_energy_with_fermi_level_in_mid_gap_eV": 4.13, "growth_for_these_energies": {"chemical_potentials_from_elements_at_0_K_eV": {"As": 0.0, "Ta": -1.7}, "in_equilibrium_with": ["elemental As", "solid TaN from the Materials Project"]}}, "ground_state": {"method": "r²SCAN", "program": "our DFT code", "energy_above_hull_meV_per_atom": 0, "magnetic_order": "none"}, "notes_on_the_results": {"notes": ["Charges from +4 to −2 were calculated, in a supercell of 80 atoms whose images lie 10.3 Å apart. There, at one mean-value k-point, away from Γ, VASP relaxed 85 defect structures with PBEsol, and then, with r²SCAN, the best at each charge that the defect held. A relaxation stops, often at its first step in the second functional, once it is predicted to gain under 4 meV more in the first or 8 meV in the second, and that gain is counted. One that runs out of steps may have up to 50 meV left. The size correction (after Kumagai and Oba) uses a static permittivity of 33 to 56 by axis. Each of two sites of Ta had its own search through the charges. The numbers here are for the site Ta2, on which the defect costs least in r²SCAN, to within 0.1 eV, in mid-gap.", "Aligned by the mean electrostatic potential, HSE06's valence-band top lies 0.43 eV below r²SCAN's, and its conduction-band bottom 0.22 eV above r²SCAN's, whose gap is 1.58 eV with the supercell's settings. These values leave out spin–orbit coupling, which hardly changes the ground state's gap. Unless it is said below, a deep level stays put while those edges move, so its depth changes by that edge's shift.", "With r²SCAN, VASP also relaxed the states that are stable or nearly so in a larger supercell, of 160 atoms whose images lie 12.9 Å apart, and corrected them likewise. That changed their energies by +0.10 eV at +4, −0.01 eV at +3, 0.00 eV at +2, +0.02 eV at +1, +0.01 eV at 0, +0.02 eV at −1 and +0.05 eV at −2. The results include those changes, while the structures, the relaxation that follows a capture and any other state's energy are the first cell's. Counting from the valence-band top, the first cell alone gave (+4/0) unsettled at 0.71 eV; (0/−2) at 1.78 eV.", "The level (+4/0) is where those two charges cross, but the charge +1 may be stable between them, since its electron might trap itself in so polar a crystal, and no distortion that would trap it was calculated. The charge of 0 may not be stable at all, since the state at a charge of +1 may lie lower. The level (0/−2) takes more than one electron at once (negative U), and there the charge −1 lies 0.11 eV higher.", "At a charge of 0, it has 5 N at 1.80 to 2.14 Å, where Ta had 6 N at 1.95 to 2.26 Å (of which 1 N is now 2.63 Å away). At a charge of −2, it has 5 N at 1.88 to 2.42 Å, where Ta had 6 N at 1.95 to 2.26 Å (of which 1 N is now 2.47 Å away). At a charge of +4, it has 4 N at 1.74 to 1.85 Å, where Ta had 6 N at 1.95 to 2.26 Å (of which 2 N are now 2.58 to 2.64 Å away), and lies 0.7 Å off the site, and one N atom has moved 1.6 Å off its site, and two N have formed a bond of 1.44 Å.", "At a charge of +2 it or the atoms near it can rearrange, but the best such structure that was found misses being stable by 0.77 eV where it comes nearest: it has 5 N at 1.79 to 1.93 Å, where Ta had 6 N at 1.95 to 2.26 Å (of which 1 N is now 2.58 Å away), and lies 0.5 Å off the site, and one N atom has moved 1.3 Å off its site, and two N have formed a bond of 1.45 Å.", "By these energies the crystal can't form from N₂ at 1000 K and 1 bar (−1.03 eV for N), so the growth that needs the least of that gas is taken, whether or not it is the best.", "At a charge of +4 the defect can capture an electron from the conduction-band bottom, which frees 1.48 eV. Its luminescence isn't settled, since with the atoms held the charge of +3 didn't stay on the defect, so these numbers are only for information. The atoms then rearrange, by 14.3 amu^½ Å in mass-weighted distance, and give 1.39 eV to phonons, so the emission peaks at 0.09 eV. Of that relaxation, 0.12 eV is the correction for the cell's size, mostly for the ions' polarisation beyond it. The motion and its forces are only those within the cell. An atom moves by 1.5 Å or more, so that distance is too long if a like site lies nearer. By the forces that set off that motion, the phonons' mean energy is 11 meV, and so the Huang–Rhys factor is 131. That makes the band 0.29 eV wide at half its height in the cold, and 0.64 eV at 300 K. The two states' parabolas cross 0.00 eV up, which is the classical barrier to capture without light. Any error in HSE06's gap passes into these energies. This capture is at the level (+4/+3), 0.76 eV above the valence-band top and 1.48 eV below the conduction-band bottom. That isn't among the levels above, since the state at a charge of +3 misses being stable by 0.07 eV where it comes nearest. In that state, with one unpaired electron and 78% of the atoms' spin on two N, it has 5 N at 1.81 to 1.92 Å, where Ta had 6 N at 1.95 to 2.26 Å (of which 1 N is now 2.61 Å away), and lies 0.5 Å off the site, and one N atom has moved 1.4 Å off its site, and two N have formed a bond of 1.35 Å.", "The levels on the other site are only for information, and are from r²SCAN's energies in the first supercell, counted from HSE06's valence-band top. On Ta1 it costs 0.51 eV more in mid-gap, and has (+4/0) unsettled at 0.76 eV; (0/−2) at 1.48 eV. So a lower state on another site may have been missed.", "These further numbers aren't settled. By r²SCAN's own states, at +4, +3, +2, +1, 0, −1 and −2, (+4/0) lies 0.69 eV above the valence-band top, and (+2/+1) lies 0.28 eV inside the conduction band. A carrier in a wide orbital is counted from its band edge there, and moves with it from r²SCAN to HSE06. The energy of so spread an electron depends on the cell. At its one k-point, the perfect crystal's lowest empty level lies 0.52 eV above the conduction-band bottom.", "This defect has no settled list of stable charges in HSE06 or DD-RSH-CAM, so the functionals aren't compared on those, or on whether it has donor or acceptor levels. The one level that can be compared is (+4/+3): HSE06 and DD-RSH-CAM put it 33% and 34% of the way up their gaps, and differ by 1% of the gap. Levels that aren't settled in HSE06 or DD-RSH-CAM are left out of this comparison, and the functionals may differ more on those. These results aren't independent: each hybrid starts from r²SCAN's structures and spins and tries no other charge, and r²SCAN takes HSE06's band edges.", "Across a series of dopants on Ta's site in this crystal, r²SCAN and HSE06 agree on the trend of the levels that both give as values. Among 7 dopants, 10 pairs of those levels have the same charges and lie at least 5% of the gap apart in some functional, and both put 10 of these pairs in the same order. That leaves out any level that one of them doesn't settle, on which they may agree less. On whether a dopant can turn positive, negative, both or neither anywhere in the gap, they agree for 10 of the 10 whose stable charges both give. DD-RSH-CAM has too few of those levels to be compared."]}, "run_times": {"this_property": ["Our DFT code, r²SCAN single point (16 atoms, 48 k-points): 7 s on 4 vCPUs (AMD EPYC).", "Our DFT code, HSE06 single point with band energies (16 atoms, 81 k-points, bands at 10 k-points): 2.4 min on 16 vCPUs (AMD EPYC).", "Our DFT code, r²SCAN single point with band energies (16 atoms, 96 k-points, bands at 4 k-points): 10 s on 4 vCPUs (AMD EPYC).", "Our DFT code, r²SCAN DFPT Γ-point phonons, permittivity and Born charges with their ground state (16 atoms, 80 k-points, further k-points of its own for the field's response): 58 s on 16 vCPUs (Intel Xeon).", "pydefect, finite-size charge corrections, 103 runs: 2 to 4 s each on 4 vCPUs, summing to 4.0 min.", "Its runs, timed or not, include those on the perfect crystal, and any on an element, but not those behind its hull of competing phases."]}}